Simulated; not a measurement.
{"formula": "Na2ZnSbH", "space_group": "P2_1/m", "property": "Bader charges", "method": {"name": "r²SCAN, with Bader's analysis of the density", "program": "our DFT code", "known_error": "In our tests on over 100 crystals, our DFT code's and VASP's mean charges of an element differed by 0.01 e in the median, and by about 0.3 e at most, in perchlorates, where our DFT code's match a calculation with all the electrons."}, "notes": ["A Bader charge is not an oxidation state: in a salt it's usually smaller, and in an alloy it also counts how the atoms share the space.", "Our own script averages the atoms' charges, and gives any maximum of the density on a bond between two like atoms of a non-metal or metalloid to those atoms.", "The values leave out spin–orbit coupling.", "The remaining notes are on the crystal's structure and ground state.", "The gap in r²SCAN is typically 20 to 30% too narrow, by our tests.", "With spin–orbit coupling a gap in r²SCAN is usually too narrow, so it needn't be nearer the real one than the gap without."], "structure": {"cell": {"a": 6.335, "b": 4.383, "c": 8.435, "beta": 108.91}, "sites": [["Na", "2e", 0.1888, 0.25, 0.406], ["Na", "2e", 0.2236, 0.25, 0.9516], ["Zn", "2e", 0.5771, 0.25, 0.7629], ["Sb", "2e", 0.6558, 0.25, 0.2928], ["H", "2e", 0.8484, 0.25, 0.842]], "relaxed_in": "r²SCAN", "starting_structure": "a calculated one from the Alexandria database"}, "values": {"mean_charges_e": {"Na": 0.83, "Zn": 0.22, "Sb": -1.31, "H": -0.58}, "mean_basin_volumes_Å3": {"Na": 10.7, "Zn": 20.9, "Sb": 52.4, "H": 16.2}}, "ground_state": {"method": "r²SCAN", "program": "our DFT code", "energy_above_hull_meV_per_atom": 20, "magnetic_order": "none"}, "run_times": {"this_property": ["Our DFT code, r²SCAN single point with Bader charges (10 atoms, 180 k-points): 28 s on 4 vCPUs (Intel Xeon)."]}}